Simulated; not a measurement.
{"formula": "SrLa2AlO", "space_group": "P4/mmm", "property": "Bader charges", "method": {"name": "r²SCAN+rVV10, with Bader's analysis of the density", "program": "our DFT code", "known_error": "In our tests on over 100 crystals, our DFT code's and VASP's mean charges of an element differed by 0.01 e in the median, and by about 0.3 e at most, in perchlorates, where our DFT code's match a calculation with all the electrons."}, "notes": ["A Bader charge is not an oxidation state: in a salt it's usually smaller, and in an alloy it also counts how the atoms share the space.", "Our own script averages the atoms' charges, and gives any maximum of the density on a bond between two like atoms of a non-metal or metalloid to those atoms.", "Electrons between the atoms, as in an electride, count as an atom's unless the density has a maximum there."], "structure": {"cell": {"a": 5.045, "c": 5.056}, "sites": [["Sr", "1a", 0, 0, 0], ["La", "2e", 0, 0.5, 0.5], ["Al", "1c", 0.5, 0.5, 0], ["O", "1b", 0, 0, 0.5]], "relaxed_in": "r²SCAN+rVV10", "starting_structure": "a calculated one from the Alexandria database"}, "values": {"mean_charges_e": {"Sr": 1.2, "La": 1.12, "Al": -1.95, "O": -1.48}, "mean_basin_volumes_Å3": {"Sr": 19.7, "La": 26.5, "Al": 42.8, "O": 13.2}}, "ground_state": {"method": "r²SCAN+rVV10", "program": "our DFT code", "energy_above_hull_meV_per_atom": 42, "magnetic_order": "none"}, "run_times": {"this_property": ["Our DFT code, r²SCAN+rVV10 single point with Bader charges (5 atoms, 686 k-points): 11 s on 4 vCPUs (Intel Xeon)."]}}